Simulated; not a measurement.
{"film": "porous organosilicate glass (SiCOH) with two methyl groups to three Si", "guest": "Hf", "charge": "0", "method": "Plane-wave PAW DFT in our DFT code, at Γ, in fixed periodic cells with one added atom of the guest. Many starts were proposed by a learned potential, and r²SCAN found every structure here, with a cutoff of 330 eV, coarse grids and a held total spin. Energies are single points at those structures, with a free spin and the program's search for lower electronic states, in r²SCAN, r²SCAN+rVV10 and PBEsol at 570 eV, and in HSE06 and DD-PBE0 at 510 eV. (The cutoffs are smooth, and the program's warnings quote their upper ends, 10% higher.) Another method may prefer another site, spin or path than r²SCAN's. DD-PBE0 is PBE0 with 1/ε∞ of exact exchange, here 0.54. A full shell with a wide gap was tested for a magnetic state only in r²SCAN. There is no spin–orbit coupling, and no thermal or zero-point term. A cell's highest filled and lowest empty Kohn–Sham levels are given where they lie at the guest, shifted for its images, which can put them outside the gap.", "cells": "The film is modelled by 5 periodic cells, with no surface, which were chosen from 12 for a low energy and a wide gap. Each was built from chosen groups, with no dangling bond, by Wooten, Winer and Weaire's bond switching on our own rough springs, at a chosen 1.12 g/cm³ and around a pore about 1 nm wide, so its chemistry is assumed, and a deposited film has more defects. The learned potential PET-MAD-S 1.6 then relaxed each, with or without a brief anneal, and kept whichever of 50 or more local disturbances lowered it, and r²SCAN+rVV10 relaxed it to zero stress. This record uses 3 of them.", "check_against_measurements": "This film and charge haven't been checked. In the method's main check, which it missed, singly charged ions' barriers in SiO₂ and As₂Se₃ were about a quarter too low. Six looser comparisons were from 56% too low to 31% too high, and four disputed or doubtful measurements were missed by factors of 2 to 9.", "known_errors": "Cells' barriers scatter by a median 21% of their mean. A missed chain leaves a barrier too high, and a missed site too low. Searched twice as hard from another seed, 11 barriers under 2.8 eV moved by a mean of 7% (37% at worst). Higher ones are usually too high: 11 moved by a mean of 12% (39% at worst), mostly downwards. The RPA, at r²SCAN's structures, differed from 113 full shells' barriers by a mean of 4%, and VASP's r²SCAN from 14 barriers by 1%. In cells four times as large, 9 barriers at charge +1 moved by a mean of 1.4%, and 3 other saddles weren't found again. Real films have rarer and deeper traps, and other defects, than a few small cells do.", "film_alone": {"atoms_in_a_cell": {"Si": 27, "C": 18, "O": 45, "H": 54}, "density_g_per_cm3": 1.29, "r²SCAN_permittivity_at_Γ_as_a_median_of_three_cells": {"static": 2.59, "optical": 1.85}, "gap_at_Γ_eV": {"r²SCAN": 6.39, "r²SCAN+rVV10": 6.26, "PBEsol": 5.65, "HSE06": 7.02, "DD-PBE0": 10.24}}, "definitions": "A cell's barrier is the highest top on the lowest chain of hops found that takes the guest from its lowest site to a site at least 10 Å away, and counts from the lowest site. The search, in r²SCAN, pulled the guest from the low sites in many directions, ran elastic bands between some of them, converged the saddles that mattered, and relaxed to both sides of each. The other methods were run only at the first site and r²SCAN's one or two highest tops, so they can miss their own highest. It's that atom's own barrier, with no field and no other defect. The charge is the whole cell's, and the barrier has no correction for its images. The film's strain energy is that of its atoms as they stand, with the guest taken away, over the untouched film. Its lasting change compares the last site with the first, each emptied and relaxed. Two of the film's atoms count as bonded up to 0.33 Å over their covalent radii's sum, unless both are Si, Ge, B or P and they share two or more N, O or C neighbours. A bond is listed as broken or made only if their distance also changes by over 0.5 Å, and a metal's contacts with metals, Si or Ge aren't listed.", "this_charge's_mean_energy_over_the_stablest_at_mid-gap_eV": {"r²SCAN": 0.0, "HSE06": 0.0}, "mean_barrier_eV": {"r²SCAN+rVV10": 7.18, "PBEsol": 6.86, "HSE06": 7.39, "DD-PBE0": 7.9}, "methods_spread_percent_of_r²SCAN's": 14, "methods_agree_on_the_cells'_order": true, "rates": {"about": "log₁₀ of the rate a second of such a move, from each method's mean barrier, with an assumed prefactor of 10¹³ a second, no field, and the film and the charge unchanged. An error of 0.2 eV is 1.5 powers of ten at 400 °C.", "100 °C": {"r²SCAN": -84.4, "r²SCAN+rVV10": -84.0, "PBEsol": -79.7, "HSE06": -86.8, "DD-PBE0": -93.7, "r²SCAN's_slowest_and_fastest_cells": [-110.4, -53.5]}, "400 °C": {"r²SCAN": -41.0, "r²SCAN+rVV10": -40.8, "PBEsol": -38.4, "HSE06": -42.3, "DD-PBE0": -46.1, "r²SCAN's_slowest_and_fastest_cells": [-55.4, -23.9]}}, "by_cell": {"cell 1": {"search": "129 pulls (41 of them drawing together atoms of the film that had lost a bond) and 2 bands met 147 sites and 4 converged saddles, in 11,842 force calls, of which the last 8,061 gained little or nothing.", "barrier_eV": {"r²SCAN+rVV10": 8.9, "PBEsol": 8.52, "HSE06": 9.58, "DD-PBE0": 10.26}, "r²SCAN": {"lowest_site": {"film's_bonds_changed": {"broken": {"Si–O": 3, "C–H": 1}, "made": {"Si–Si": 1, "Si–H": 1}}, "neighbours_Å": "O 1.93, O 1.95, O 1.97, C 2.21, H 2.31", "guest's_Bader_charge_e": 2.55, "cell's_moment_μB": 0, "lowest_empty_level": {"over_the_film's_valence_edge_eV": 6.28, "share_on_the_guest": 0.47}, "film's_strain_energy_eV": 15.8, "atoms_within_3.6_Å_of_the_guest_xyz": "O 1.15 1.46 0.52; O -1.75 0.70 0.47; O 0.99 -1.41 0.94; C -0.09 -0.04 -2.21; H -1.38 -1.82 0.32; H -0.49 -1.03 -2.45; H 0.90 0.02 -2.68; Si 1.87 1.70 1.96; Si -2.85 1.54 -0.40; Si 1.93 -1.34 2.27; O 2.08 0.24 2.68; Si -1.17 1.26 -2.95; O -2.17 1.94 -1.84"}, "highest_top": {"distance_from_the_lowest_site_Å": 6.4, "film's_bonds_changed_since_then": {"broken": {"Si–H": 1, "Si–O": 1}, "made": {"Si–O": 2, "Si–C": 1}}, "neighbours_Å": "H 1.79, O 1.96, O 2.14, O 2.17, H 2.51, O 2.94", "guest's_Bader_charge_e": 2.53, "cell's_moment_μB": 0, "lowest_empty_level": {"over_the_film's_valence_edge_eV": 3.23, "share_on_the_guest": 0.64}, "film's_strain_energy_eV": 19.77, "atoms_within_3.6_Å_of_the_guest_xyz": "H 1.38 -0.72 -0.88; O 0.43 1.87 -0.40; O -1.38 -1.54 -0.55; O 0.12 -1.70 1.35; H -2.33 0.68 0.66; H -1.27 1.77 1.68; O -1.40 1.25 -2.26; Si -1.24 -2.58 0.79; C -2.27 1.61 1.26; O 2.50 -1.17 2.22; Si 1.38 -2.31 2.35; H 3.53 0.48 -0.25; Si -2.66 -1.61 -1.81; Si 0.06 3.56 -0.53"}, "hops": [{"top_eV": 1.08, "top_is": "the highest point of a pull or a band, as no saddle converged", "neighbours_at_the_top_Å": "O 1.93, O 1.96, O 2.05, H 2.06, C 2.20", "next_site_eV": 0.05, "neighbours_there_Å": "O 1.93, O 1.95, O 1.97, C 2.20, H 2.29", "guest_moves_Å": 0.0, "film's_largest_move_Å": 1.3}, {"top_eV": 1.99, "neighbours_at_the_top_Å": "H 1.85, O 1.93, O 2.10, O 2.16, C 2.19", "next_site_eV": 0.46, "neighbours_there_Å": "H 1.84, O 1.91, O 1.92, C 2.21", "guest_moves_Å": 2.2, "film's_largest_move_Å": 3.8}, {"top_eV": 0.76, "top_is": "the highest point of a pull or a band, as no saddle converged", "neighbours_at_the_top_Å": "H 1.83, O 1.91, O 1.97, C 2.23, O 2.85", "next_site_eV": 0.6, "neighbours_there_Å": "H 1.84, O 1.91, O 1.99, C 2.24, O 2.46", "guest_moves_Å": 0.3, "film's_largest_move_Å": 2.5, "lesser_sites_passed": 1}, {"top_eV": 3.65, "neighbours_at_the_top_Å": "H 1.81, O 1.94, O 1.95, O 2.19, O 2.24, O 2.89", "next_site_eV": 3.33, "neighbours_there_Å": "H 1.82, O 1.90, O 1.94, O 2.20, O 2.24", "guest_moves_Å": 3.0, "film's_largest_move_Å": 4.3}, {"top_is": "the highest point of a pull or a band, as no saddle converged", "neighbours_at_the_top_Å": "H 1.79, O 1.96, O 2.14, O 2.17, H 2.51, O 2.94", "next_site_eV": 4.49, "neighbours_there_Å": "O 1.75, H 1.84, O 2.29, O 2.30, O 2.31", "guest_moves_Å": 4.5, "film's_largest_move_Å": 4.0, "lesser_sites_passed": 2}, {"top_eV": 5.55, "neighbours_at_the_top_Å": "O 1.75, H 1.80, O 2.20, O 2.27, H 2.35, O 2.94", "next_site_eV": 4.18, "neighbours_there_Å": "O 1.75, H 1.84, O 2.17, O 2.27, O 2.40, O 2.42", "guest_moves_Å": 2.7, "film's_largest_move_Å": 4.2}], "film's_bonds_changed_at_the_end": {"broken": {"Si–H": 1, "Si–O": 2}, "made": {"Si–O": 3, "Si–C": 1}}, "lasting_change_in_the_film_eV": -3.32}}, "cell 2": {"search": "428 pulls (177 of them drawing together atoms of the film that had lost a bond) and 10 bands met 366 sites and 11 converged saddles, in 32,578 force calls, of which the last 2,498 gained little or nothing.", "barrier_eV": {"r²SCAN": 4.93, "r²SCAN+rVV10": 4.99, "PBEsol": 4.89, "HSE06": 4.97, "DD-PBE0": 5.26}, "r²SCAN": {"lowest_site": {"film's_bonds_changed": {"broken": {"Si–O": 3, "C–H": 2}, "made": {"Si–C": 1, "Si–H": 1, "C–H": 1}}, "neighbours_Å": "O 1.91, O 1.94, O 1.95, Si 2.69", "guest's_Bader_charge_e": 2.36, "cell's_moment_μB": 0, "highest_filled_level": {"over_the_film's_valence_edge_eV": 1.79, "share_on_the_guest": 0.27}, "lowest_empty_level": {"over_the_film's_valence_edge_eV": 5.9, "share_on_the_guest": 0.47}, "film's_strain_energy_eV": 14.11, "atoms_within_3.6_Å_of_the_guest_xyz": "O 0.92 -0.71 1.52; O 0.09 -1.29 -1.44; O -1.70 0.93 0.17; Si 1.37 1.68 -1.60; Si 0.53 -0.91 -2.98; Si -2.02 2.16 1.19; O -0.57 2.57 1.84; C 0.43 0.94 -3.10; H -0.61 1.26 -3.05; Si 1.67 -0.94 2.92"}, "highest_top": {"distance_from_the_lowest_site_Å": 8.6, "film's_bonds_changed_since_then": {"broken": {"Si–C": 1, "Si–H": 1, "Si–O": 2, "C–H": 1}, "made": {"Si–O": 3, "Si–C": 1, "C–H": 1}}, "neighbours_Å": "H 1.85, O 1.94, O 1.95, O 2.41", "guest's_Bader_charge_e": 2.0, "cell's_moment_μB": 0.0, "guest's_Hirshfeld_moment_μB": 0.78, "highest_filled_level": {"over_the_film's_valence_edge_eV": 4.52, "share_on_the_guest": 0.63}, "film's_strain_energy_eV": 13.76, "atoms_within_3.6_Å_of_the_guest_xyz": "H -1.55 -1.01 0.07; O 0.74 0.41 -1.75; O 1.41 -0.33 1.31; O -0.83 2.15 -0.69; Si -0.22 1.63 -2.17; O -1.38 1.02 -3.09; Si 2.78 -0.55 2.22"}, "hops": [{"top_eV": 4.33, "top_is": "the highest point of a pull or a band, as no saddle converged", "neighbours_at_the_top_Å": "O 1.93, O 1.95, O 2.42, H 2.45, O 2.67", "next_site_eV": 1.27, "neighbours_there_Å": "H 1.85, H 1.87, C 2.16, C 2.22, O 2.33", "guest_moves_Å": 3.7, "film's_largest_move_Å": 4.1, "lesser_sites_passed": 4}, {"top_eV": 4.02, "neighbours_at_the_top_Å": "H 1.86, H 1.94, H 1.95, C 2.03, C 2.15", "next_site_eV": 1.27, "neighbours_there_Å": "H 1.85, H 1.87, C 2.16, C 2.22, O 2.33", "guest_moves_Å": 0.0, "film's_largest_move_Å": 3.4, "lesser_sites_passed": 2}, {"top_eV": 4.61, "top_is": "the highest point of a pull or a band, as no saddle converged", "neighbours_at_the_top_Å": "H 1.84, O 1.88, H 2.32, Si 2.71", "next_site_eV": 0.97, "neighbours_there_Å": "H 1.84, O 1.92, C 2.25, O 2.38, Si 2.75", "guest_moves_Å": 1.3, "film's_largest_move_Å": 3.8, "lesser_sites_passed": 4}, {"top_eV": 4.64, "top_is": "the highest point of a pull or a band, as no saddle converged", "neighbours_at_the_top_Å": "H 1.84, O 1.88, H 2.40, Si 2.57", "next_site_eV": 0.37, "neighbours_there_Å": "H 1.85, O 1.91, O 1.95, O 2.61, Si 2.72", "guest_moves_Å": 2.9, "film's_largest_move_Å": 4.9, "lesser_sites_passed": 3}, {"top_eV": 4.93, "top_is": "the highest point of a pull or a band, as no saddle converged", "neighbours_at_the_top_Å": "H 1.85, O 1.94, O 1.95, O 2.41", "next_site_eV": 1.44, "neighbours_there_Å": "H 1.85, O 1.93, O 2.17, C 2.17, O 2.21, O 2.75", "guest_moves_Å": 0.9, "film's_largest_move_Å": 5.8, "lesser_sites_passed": 1}, {"top_eV": 4.33, "neighbours_at_the_top_Å": "H 1.83, O 1.93, C 2.15, O 2.20, O 2.79", "next_site_eV": 3.83, "neighbours_there_Å": "H 1.83, O 1.95, C 2.16, O 2.22, O 2.25", "guest_moves_Å": 3.2, "film's_largest_move_Å": 2.9}], "film's_bonds_changed_at_the_end": {"broken": {"Si–C": 2, "Si–H": 1, "Si–O": 1, "C–H": 1}, "made": {"Si–O": 3, "Si–C": 1, "C–H": 1}}, "lasting_change_in_the_film_eV": 0.07}}, "cell 3": {"search": "309 pulls (109 of them drawing together atoms of the film that had lost a bond) and 13 bands met 286 sites and 7 converged saddles, in 26,071 force calls, of which the last 8,046 gained little or nothing.", "barrier_eV": {"r²SCAN+rVV10": 7.66, "PBEsol": 7.18, "HSE06": 7.64, "DD-PBE0": 8.2}, "r²SCAN": {"lowest_site": {"film's_bonds_changed": {"broken": {"Si–O": 3, "C–H": 1}, "made": {"Si–C": 1, "Si–H": 1}}, "neighbours_Å": "O 1.93, O 1.94, O 1.95, O 2.24", "guest's_Bader_charge_e": 2.52, "cell's_moment_μB": 0, "highest_filled_level": {"over_the_film's_valence_edge_eV": 1.88, "share_on_the_guest": 0.16}, "lowest_empty_level": {"over_the_film's_valence_edge_eV": 5.8, "share_on_the_guest": 0.33}, "film's_strain_energy_eV": 14.96, "atoms_within_3.6_Å_of_the_guest_xyz": "O -0.60 1.44 1.14; O 0.52 0.78 -1.70; O -1.66 -1.03 -0.06; O 1.47 -1.66 -0.32; Si 2.31 -0.87 1.05; H -0.16 -1.96 2.29; Si -3.14 -0.36 -0.13; O -2.95 1.04 -0.95; Si 1.72 0.49 -2.76; Si -0.35 2.64 2.17; Si 1.92 -2.30 -1.78"}, "highest_top": {"distance_from_the_lowest_site_Å": 7.7, "film's_bonds_changed_since_then": {"broken": {"Si–O": 1, "Si–C": 1, "Si–H": 1}, "made": {"Si–Si": 1, "Si–O": 2}}, "neighbours_Å": "O 1.74, H 1.82, H 2.24, H 2.27, C 2.32, H 2.40, H 2.65", "guest's_Bader_charge_e": 2.1, "cell's_moment_μB": 0.0, "guest's_Hirshfeld_moment_μB": 0.21, "lowest_empty_level": {"over_the_film's_valence_edge_eV": 4.32, "share_on_the_guest": 0.4}, "film's_strain_energy_eV": 14.15, "atoms_within_3.6_Å_of_the_guest_xyz": "O 0.61 0.73 1.46; H 0.22 -1.77 0.36; H 1.70 -0.92 -1.14; H 1.87 0.91 -0.91; C 1.67 0.08 -1.61; H -0.94 1.28 -1.79; H 0.81 0.21 -2.28; C -1.91 0.79 -1.63; H -1.91 -0.29 -1.82; H -2.35 1.08 -0.67; H -0.27 2.79 1.43; H -1.23 3.36 0.01"}, "hops": [{"top_eV": 5.71, "top_is": "the highest point of a pull or a band, as no saddle converged", "neighbours_at_the_top_Å": "H 1.83, O 1.99, O 2.29, O 2.33, O 2.36, O 2.37, Si 2.53", "next_site_eV": 4.14, "neighbours_there_Å": "O 1.89, H 1.93, O 1.98, O 2.15, O 2.59, Si 2.60", "guest_moves_Å": 2.1, "film's_largest_move_Å": 2.1, "lesser_sites_passed": 3}, {"top_eV": 5.54, "neighbours_at_the_top_Å": "H 1.85, O 1.88, O 2.22, O 2.41, Si 2.56, H 2.58, O 2.65", "next_site_eV": 0.9, "neighbours_there_Å": "H 1.88, O 1.90, O 1.99, C 2.20, O 2.55, O 2.81", "guest_moves_Å": 1.9, "film's_largest_move_Å": 3.2, "lesser_sites_passed": 2}, {"top_eV": 2.35, "top_is": "the highest point of a pull or a band, as no saddle converged", "neighbours_at_the_top_Å": "H 1.85, O 1.94, O 1.99, C 2.16", "next_site_eV": 0.96, "neighbours_there_Å": "H 1.84, O 1.90, O 1.99, C 2.20, O 2.50", "guest_moves_Å": 0.4, "film's_largest_move_Å": 2.0}, {"top_eV": 3.48, "top_is": "the highest point of a pull or a band, as no saddle converged", "neighbours_at_the_top_Å": "H 1.84, O 1.93, O 2.22, C 2.27, H 2.50, H 2.53, O 2.56", "next_site_eV": 0.8, "neighbours_there_Å": "H 1.85, O 1.92, O 1.93, C 2.34, O 2.40", "guest_moves_Å": 2.5, "film's_largest_move_Å": 4.5, "lesser_sites_passed": 1}, {"top_is": "the highest point of a pull or a band, as no saddle converged", "neighbours_at_the_top_Å": "O 1.74, H 1.82, H 2.24, H 2.27, C 2.32, H 2.40, H 2.65", "next_site_eV": 3.46, "neighbours_there_Å": "O 1.75, H 1.84, C 2.23, H 2.30, H 2.62", "guest_moves_Å": 4.0, "film's_largest_move_Å": 6.5, "lesser_sites_passed": 4}, {"top_eV": 6.43, "top_is": "the highest point of a pull or a band, as no saddle converged", "neighbours_at_the_top_Å": "O 1.74, H 1.83, O 2.22", "next_site_eV": 5.93, "neighbours_there_Å": "O 1.74, H 1.84, O 2.27, O 2.29, O 2.37", "guest_moves_Å": 4.9, "film's_largest_move_Å": 4.8}], "film's_bonds_changed_at_the_end": {"broken": {"Si–O": 1, "Si–C": 1, "Si–H": 1}, "made": {"Si–Si": 1, "Si–O": 2}}, "lasting_change_in_the_film_eV": 4.74}}}, "doubts": ["Some of these results are doubtful; see the notes after them."], "notes_on_the_results": {"doubts": ["At the highest top in cell 1, in r²SCAN, r²SCAN+rVV10, PBEsol and HSE06, an electron lies in the film, away from the guest.", "The highest top in cell 1 is the highest point of a pull or a band, as no saddle converged, so it's rough.", "At the highest top in cell 2, in r²SCAN, r²SCAN+rVV10, PBEsol and HSE06, an electron lies in the film, away from the guest.", "At the highest top in cell 2, in DD-PBE0, much of the spin lies in the film, away from the guest.", "At the highest top in cell 2, the state in r²SCAN, r²SCAN+rVV10, PBEsol, HSE06 and DD-PBE0 has opposite spins on different atoms, but the structure was found without spin.", "The highest top in cell 2 is the highest point of a pull or a band, as no saddle converged, so it's rough.", "In cell 2 the single points put the barrier far from the search's own, so an electronic state probably differs.", "At the highest top in cell 3, in r²SCAN, r²SCAN+rVV10, PBEsol, HSE06 and DD-PBE0, an electron lies in the film, away from the guest.", "The highest top in cell 3 is the highest point of a pull or a band, as no saddle converged, so it's rough.", "In cell 3 the guest leaves the film damaged, so a lower way probably exists, which may be a collective one.", "In cell 3 a clearly lower chain goes 9.5 Å, so the barrier depends much on the distance that is asked."]}, "run_times": ["further relaxations at one charge, in r²SCAN at the searches' cutoff, in our DFT code, 3 runs (145 atoms): 144 to 159 s each on one H100.", "a stretch of the search for hops, in r²SCAN at the searches' cutoff, in our DFT code, 6 runs (145 atoms): 422 to 3,922 s each on one H100.", "searches for saddles and their ends with a learned potential, and not DFT, 6 runs (145 atoms): 446 to 976 s each on one shared H100.", "single points in r²SCAN, with the search for lower states, in our DFT code, 12 runs (144 to 145 atoms): 200 to 1,952 s each on 8 vCPUs (AMD EPYC 9755).", "single points in r²SCAN, then r²SCAN+rVV10, then PBEsol, with the search for lower states, in our DFT code, 6 runs (145 atoms): 242 to 803 s each on 8 vCPUs (AMD EPYC 9755).", "single points in HSE06, then DD-PBE0, with the search for lower states, in our DFT code, 6 runs (145 atoms): 35 to 54 s each on one H100.", "relaxations of the film with the guest taken out, in r²SCAN at the searches' cutoff, in our DFT code, 3 runs (144 atoms): 1,149 to 1,232 s each on 4 vCPUs (AMD EPYC 9755)."]}